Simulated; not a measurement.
{"formula": "Ti4Ir5Zn", "space_group": "P4/mmm", "property": "Bader charges", "method": {"name": "r²SCAN, with Bader's analysis of the density", "program": "our DFT code", "known_error": "In our tests on over 100 crystals, our DFT code's and VASP's mean charges of an element differed by 0.01 e in the median, and by about 0.3 e at most, in perchlorates, where our DFT code's match a calculation with all the electrons."}, "notes": ["Sites are numbered by element in the order of the structure's list, and are given only where an element's atoms differ by 0.05 e or more.", "A Bader charge is not an oxidation state: in a salt it's usually smaller, and in an alloy it also counts how the atoms share the space.", "Our own script averages the atoms' charges, and gives any maximum of the density on a bond between two like atoms of a non-metal or metalloid to those atoms.", "Electrons between the atoms, as in an electride, count as an atom's unless the density has a maximum there.", "The values leave out spin–orbit coupling."], "values": {"mean_charges_e": {"Ti": 1.57, "Ir": -1.36, "Zn": 0.54}, "charges_of_unlike_sites_e": {"Ir1": -1.53, "Ir2": -1.5, "Ir3": -1.14}, "mean_basin_volumes_Å3": {"Ti": 8.8, "Ir": 20.2, "Zn": 10.2}}, "structure": {"cell": {"a": 2.962, "c": 16.665}, "sites": [["Ti", "2g", 0, 0, 0.1037], ["Ti", "2g", 0, 0, 0.3096], ["Ir", "1c", 0.5, 0.5, 0], ["Ir", "2h", 0.5, 0.5, 0.2081], ["Ir", "2h", 0.5, 0.5, 0.4023], ["Zn", "1b", 0, 0, 0.5]], "relaxed_in": "r²SCAN", "starting_structure": "a calculated one from the Alexandria database"}, "ground_state": {"method": "r²SCAN", "program": "our DFT code", "energy_above_hull_meV_per_atom": 46, "magnetic_order": "none"}, "run_times": {"this_property": ["Our DFT code, r²SCAN single point with Bader charges (10 atoms, 576 k-points): 38 s on 4 vCPUs (Intel Xeon)."]}}